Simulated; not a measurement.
{"formula": "YSBr", "space_group": "Pmmn", "property": "refractive index and optical absorption", "method": {"name": "r²SCAN+rVV10 by independent particles, moved to HSE06's gap, without excitons, local fields, phonons or spin–orbit coupling", "program": "dft", "known_error": "In our tests on 54 crystals with direct gaps over 1.2 eV, it missed the refractive index measured below the gap by 3% on average, while Abbe numbers were about a quarter too high, and absorption near the edge was often only half the measured."}, "notes": ["Local fields would lower the index and the absorption most for light polarised perpendicular to its layers. In our tests on four layered semiconductors, that index less the one within the layers was 0.2 to 0.6 too high, so a large birefringence may be half the real one, and a small one many times too small or of the wrong sign.", "The onsets share the error of HSE06's gap. In our tests on 150 semiconductors to which it gave 1 to 4 eV, HSE06 missed the measured gap by 0.3 eV on average, and was up to about 1 eV too narrow in ionic ones.", "The remaining notes are on the crystal's structure and ground state.", "The gap in r²SCAN+rVV10 is typically 20 to 30% too narrow, by our tests."], "caution": "The crystal's structure or ground state is in some doubt; see the notes after the results.", "structure": {"origin_choice": 2, "cell": {"a": 4.062, "b": 5.362, "c": 8.009}, "sites": [["Y", "2a", 0.25, 0.25, 0.1416], ["S", "2b", 0.25, 0.75, 0.0882], ["Br", "2b", 0.25, 0.75, 0.6163]], "relaxed_in": "r²SCAN+rVV10", "starting_structure": "a calculated one, made by putting other elements into a structure from the Materials Project or the Crystallography Open Database and relaxing it with the learned potential PET-OMat"}, "values": {"refractive_index_at_long_wavelengths": 2.1, "electronic_permittivity": 4.42, "refractive_index_at_589_nm": 2.18, "refractive_index_at_589_nm_by_polarisation": {"along a": 2.2, "along b": 2.24, "along c": 2.1}, "birefringence_at_long_wavelengths": 0.106, "birefringence_at_589_nm": 0.14, "abbe_number": 18, "onset_of_direct_absorption_at_1_per_μm_eV": 4.26, "onset_above_band_gap_eV": 0.41, "onset_of_direct_absorption_at_10_per_μm_eV": 4.38, "direct_absorption_at_589_nm_per_μm": 0, "efficiency_of_an_ideal_solar_cell_0.5_μm_thick_by_direct_absorption_percent": 0.0}, "ground_state": {"method": "r²SCAN+rVV10", "program": "dft", "energy_above_hull_meV_per_atom": 0, "magnetic_order": "none"}, "notes_on_the_results": {"notes": ["Every transition is moved up by 0.63 eV, which makes the least direct gap 3.85 eV, as in HSE06. That is also its band gap.", "The transition across r²SCAN+rVV10's least direct gap, at Γ, is forbidden or nearly so: its Kane energy 2|p|²/m is under 0.01 eV. The first transition at that point whose mean Kane energy is 1 eV or more lies 0.41 eV higher.", "Direct absorption that is under 1 per μm, but can still matter in a thick piece, begins at the least direct gap of 3.85 eV.", "Some polarisation reaches 1 per μm at 4.24 eV, and at 4.42 eV all of them do, a spread of 0.17 eV. By axis, it is first reached at 4.24 eV along a, 4.29 eV along b and 4.42 eV along c.", "Up to 11 eV, the mean ε₂, smoothed by 0.1 eV, has peaks of 6.1 at 5.1 eV, 5.3 at 6.3 eV and 7.0 at 8.1 eV.", "The remaining notes are on the crystal's structure and ground state.", "The crystal's relaxation moved far from the starting structure."]}, "run_times": {"this_property": ["HSE06 single point with band energies (6 atoms, 32 k-points, bands at 2 k-points): 11 s on 16 vCPUs (AMD EPYC).", "r²SCAN+rVV10 single point with independent-particle optics (6 atoms, 108 k-points, 66 bands, k·p interpolation between the k-points): 22 s on 4 vCPUs (AMD EPYC).", "r²SCAN+rVV10 single point with independent-particle optics (6 atoms, 108 k-points, 1 k-point for the optics, 24 empty bands): 8 s on 4 vCPUs (AMD EPYC).", "Together these used 4.9 vCPU-minutes."]}}